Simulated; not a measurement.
{"formula": "C11H7N", "space_group": "P2_1", "property": "refractive index and optical absorption", "method": {"name": "r²SCAN+rVV10 by independent particles, moved to HSE06's gap, without excitons, local fields, phonons or spin–orbit coupling", "program": "dft", "known_error": "In our tests on three crystals of molecules or rare-gas atoms the refractive index was 6 to 9% too high, partly because their relaxed cells are denser than the measured ones."}, "notes": ["Local fields, which are strong in a molecule or a molecular ion, would lower the index most along its bonds, and can halve the birefringence.", "The onsets rest on HSE06's gap, which is too narrow in such crystals, and leave out excitons, which lower a real edge and so take back much of that error, or reverse it. In our two tests, that gap lay 0.3 and 0.4 eV above the measured edge of absorption.", "The remaining notes are on the crystal's structure and ground state.", "In a crystal of molecules, the gap in r²SCAN+rVV10 was typically 35 to 45% narrower than by G₀W₀ in our tests."], "structure": {"cell": {"a": 3.836, "b": 13.441, "c": 7.294, "beta": 100.04}, "sites": [["C", "2a", -0.0007, 0, 0.2441], ["C", "2a", 0.0345, 0.5451, 0.0794], ["C", "2a", 0.0304, 0.1117, 0.7826], ["C", "2a", 0.0834, 0.0665, 0.1067], ["C", "2a", 0.211, 0.1988, 0.831], ["C", "2a", 0.2764, 0.1554, 0.162], ["C", "2a", 0.3389, 0.2224, 0.0195], ["C", "2a", 0.3552, 0.8334, 0.7446], ["C", "2a", 0.4037, 0.1794, 0.3498], ["C", "2a", 0.4175, 0.7669, 0.6047], ["C", "2a", 0.4723, 0.8113, 0.9287], ["H", "2a", 0.0666, 0.5937, 0.3622], ["H", "2a", 0.1821, 0.4773, 0.1175], ["H", "2a", 0.2104, 0.9012, 0.7034], ["H", "2a", 0.2564, 0.2516, 0.7251], ["H", "2a", 0.3204, 0.7863, 0.4607], ["H", "2a", 0.358, 0.1278, 0.4574], ["H", "2a", 0.4229, 0.8614, 0.0383], ["N", "2a", 0.0775, 0.4465, 0.6448]], "relaxed_in": "r²SCAN+rVV10", "starting_structure": "a measured one from the Crystallography Open Database"}, "values": {"refractive_index_at_long_wavelengths": 1.93, "electronic_permittivity": 3.72, "refractive_index_at_589_nm": 2.03, "refractive_index_at_589_nm_by_polarisation": {"along a": 1.76, "along b": 2.1, "perpendicular to the ab plane": 2.21}, "birefringence_at_long_wavelengths": 0.387, "birefringence_at_589_nm": 0.441, "abbe_number": 11, "onset_of_direct_absorption_at_1_per_μm_eV": 3.43, "onset_above_band_gap_eV": 0.09, "onset_of_direct_absorption_at_10_per_μm_eV": 3.44, "direct_absorption_at_589_nm_per_μm": 0, "efficiency_of_an_ideal_solar_cell_0.5_μm_thick_by_direct_absorption_percent": 1.5}, "ground_state": {"method": "r²SCAN+rVV10", "program": "dft", "energy_above_hull_meV_per_atom": 208, "magnetic_order": "none"}, "notes_on_the_results": {"notes": ["Every transition is moved up by 0.63 eV, which makes the least direct gap 3.43 eV, as in HSE06. The band gap in HSE06 is 3.34 eV, and without phonons nothing is absorbed between the two.", "The transition across r²SCAN+rVV10's least direct gap, at Γ, is allowed: its Kane energy 2|p|²/m is 1.15 eV, as a mean over polarisations. That is summed over the 2 transitions within about 0.03 eV of the lowest. Another strong transition lies only 0.05 eV higher, and isn't counted.", "Some polarisation reaches 1 per μm at 3.43 eV, and at 3.94 eV all of them do, a spread of 0.51 eV. The first polarisation lies along b and the last nearly perpendicular to the bc plane, 90° apart.", "Up to 10 eV, the mean ε₂, smoothed by 0.1 eV, has 7 peaks, of which the lowest in energy and the most prominent are 2.7 at 3.6 eV, 6.9 at 5.0 eV, 4.4 at 5.8 eV and 4.4 at 7.0 eV."]}, "run_times": {"this_property": ["HSE06 single point with band energies (38 atoms, 24 k-points, bands at 4 k-points): 44 s on 16 vCPUs (Intel Xeon).", "r²SCAN+rVV10 single point with independent-particle optics (38 atoms, 56 k-points, 28-point k-mesh for the optics, 147 bands, k·p interpolation between the k-points): 48 s on 16 vCPUs (Intel Xeon).", "r²SCAN+rVV10 single point with independent-particle optics (38 atoms, 56 k-points, 1 k-point for the optics, 54 empty bands): 30 s on 16 vCPUs (Intel Xeon).", "Together these used 33 vCPU-minutes."]}}